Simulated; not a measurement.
{"formula": "PdO2", "space_group": "P-3m1", "property": "effective masses", "method": {"name": "r²SCAN+rVV10 without spin–orbit coupling or phonons, as the bare bands' conductivity masses, averaged over each edge's carriers at 300 K", "program": "The DFT code and BoltzTraP2 26.3.1"}, "notes": ["A carrier's mass is the harmonic mean over directions.", "The distance to the next band is the least at one k-point, among the states within 0.1 eV of the edge.", "Coordinates of k are in the reciprocal axes of the conventional cell.", "The remaining notes are on the crystal's structure and ground state.", "In our tests on compounds of Rh, Ir, Pd, Pt or Au with oxygen or a halogen, the gap in r²SCAN+rVV10 was typically 30 to 50% narrower than HSE06's, which may itself be too wide."], "caution": "Some of these results are doubtful; see the notes after them.", "structure": {"cell": {"a": 3.05, "c": 4.14}, "sites": [["Pd", "1a", 0, 0, 0], ["O", "2d", "1/3", "2/3", 0.2338]], "relaxed_in": "r²SCAN+rVV10", "starting_structure": "a calculated one from the Alexandria database"}, "values": {"electron_mass_mₑ": 0.81, "electron_masses_by_direction_mₑ": {"in the ab plane": 0.75, "along c": 0.95}, "electron_density_of_states_mass_mₑ": 2.7, "effective_density_of_conduction_states_at_300_K_per_cm3": 1.1e+20, "conduction_bottom_at": "near k = (0, 0.33, 0.32)", "distance_to_the_next_conduction_band_eV": 1.13, "hole_mass_mₑ": 3.3, "hole_masses_by_direction_mₑ": {"in the ab plane": 2.9, "along c": 4.6}, "hole_density_of_states_mass_mₑ": 10, "effective_density_of_valence_states_at_300_K_per_cm3": 7.9e+20, "valence_top_at": "near k = (0.03, 0.11, 0.44)", "distance_to_the_next_valence_band_eV": 1.25}, "ground_state": {"method": "r²SCAN+rVV10", "program": "dft", "energy_above_hull_meV_per_atom": 32, "magnetic_order": "none"}, "notes_on_the_results": {"notes": ["The gap of these bands, 1.16 eV, is well under HSE06's with spin–orbit coupling, 2.46, so their edges may be other states than the real ones, or have other shapes.", "The remaining notes are on the crystal's structure and ground state.", "The crystal lies 32 meV per atom above another structure of this formula, one built by analogy with a form of PtO₂, in space group Pnnm."], "on_the_method": {"known_error": "We have no test on bands as narrow as its holes', whose masses depend strongly on the functional, and whose real carriers often hop as small polarons."}}, "run_times": {"this_property": ["r²SCAN+rVV10 single point with band energies, 6 runs (3 atoms, 288 k-points): from 4 s (bands at 2 k-points) to 7 s (bands at 320 k-points) on 4 vCPUs (AMD EPYC), summing to 34 s.", "BoltzTraP2, band interpolation and Boltzmann transport (3 atoms, 3 bands, 665 irreducible k-points): 17 s on 4 vCPUs (AMD EPYC).", "Together these used 3.4 vCPU-minutes."]}}